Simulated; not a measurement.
{"formula": "La6Ag2O", "space_group": "P2_1/c", "property": "plasma frequency and Fermi velocity", "method": {"name": "r²SCAN", "program": "The DFT code and BoltzTraP2 26.3.1", "known_error": "In our tests on 28 metals, its plasma frequencies missed the measured ones by 13% in the median and were mostly too high, most of all in the magnets Fe and FeSn, at 1.7 and 2.6 times the measured."}, "notes": ["BoltzTraP2 interpolated the bands from 2176 irreducible k-points. The sums over the Fermi surface are at 300 K, without spin–orbit coupling. The plasma frequency is Drude's, unscreened. All electrons are taken to have one mean free path λ, which isn't calculated. Correlations that make electrons heavier are left out."], "structure": {"cell": {"a": 6.738, "b": 7.406, "c": 12.662, "beta": 121.93}, "sites": [["La", "4e", 0.1066, 0.0229, 0.2375], ["La", "4e", 0.2206, 0.704, 0.052], ["La", "4e", 0.3703, 0.1775, 0.0473], ["Ag", "4e", 0.3232, 0.0989, 0.7442], ["O", "2a", 0, 0, 0]], "relaxed_in": "r²SCAN", "starting_structure": "a calculated one from the Alexandria database"}, "values": {"plasma_frequency_eV": 1.64, "rms_fermi_velocity_1e5_m_per_s": 1.95, "resistivity_times_mean_free_path_1e-16_ohm_m2": 38.4, "lowest_plasma_frequency_eV": 1.43, "highest_plasma_frequency_eV": 1.86, "resistivity_times_mean_free_path_along_best_axis_1e-16_ohm_m2": 32.6, "resistivity_times_mean_free_path_along_worst_axis_1e-16_ohm_m2": 46.4}, "ground_state": {"method": "r²SCAN", "program": "dft", "energy_above_hull_meV_per_atom": 47, "magnetic_order": "none"}, "notes_on_the_results": {"notes": ["The plasma frequency is 1.86 eV along b, 1.59 at 5° from the normal to the ab plane and 1.43 at 5° from a, with a root mean square of 1.64. On their own k-mesh, these sums have 0.80 states per eV and atom at the Fermi level.", "The resistivity times λ is 32.6 × 10⁻¹⁶ Ω m² along b, 38.7 at 7° from the normal to the ab plane and 46.4 at 7° from a, with a harmonic mean of 38.4."]}, "run_times": {"this_property": ["r²SCAN single point with band energies, 10 runs (18 atoms, 90 k-points): from 24 s (bands at 112 k-points) to 3.2 min (bands at 1,088 k-points) on 16 vCPUs, summing to 15 min.", "BoltzTraP2, band interpolation and Boltzmann transport, 5 runs (18 atoms, 13 bands): from 2 s (48 irreducible k-points) to 20 s (2,176 irreducible k-points) on 4 vCPUs (AMD EPYC), summing to 33 s.", "Together these used 4.0 vCPU-hours."]}}